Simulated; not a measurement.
{"formula": "EuMnO3", "space_group": "Pnma", "property": "plasma frequency and Fermi velocity", "method": {"name": "r²SCAN+U (U = 1.7 eV on Mn)", "program": "The DFT code and BoltzTraP2 26.3.1", "known_error": "In our tests on 28 metals, its plasma frequencies missed the measured ones by 13% in the median and were mostly too high, most of all in the magnets Fe and FeSn, at 1.7 and 2.6 times the measured."}, "notes": ["BoltzTraP2 interpolated the bands from 415 irreducible k-points. The sums over the Fermi surface are at 300 K, without spin–orbit coupling. The plasma frequency is Drude's, unscreened. All electrons are taken to have one mean free path λ, which isn't calculated. Correlations that make electrons heavier are left out.", "These figures depend on the U, and this method can leave a real Mott insulator metallic.", "These are the figures of the magnetic order that is given, and can change much with that order.", "The remaining notes are on the crystal's structure and ground state.", "r²SCAN can make the volume of a compound of divalent Eu 5% too small. It also binds trivalent Eu too weakly, by about 0.6 eV for each Eu atom beyond its usual error, in our test against measurement.", "r²SCAN+U can choose the wrong magnetic order, or give one to a crystal that really has none."], "caution": "Some of these results are doubtful; see the notes after them.", "structure": {"cell": {"a": 5.463, "b": 7.689, "c": 5.417}, "sites": [["Eu", "4c", 0.037, 0.25, 0.4944], ["Mn", "4a", 0, 0, 0], ["O", "4c", 0.4858, 0.25, 0.5696], ["O", "8d", 0.2091, 0.5359, 0.71]], "relaxed_in": "r²SCAN+U (U = 1.7 eV on Mn)", "starting_structure": "a measured one from the Crystallography Open Database"}, "values": {"plasma_frequency_eV": 1.63, "rms_fermi_velocity_1e5_m_per_s": 1.01, "resistivity_times_mean_free_path_1e-16_ohm_m2": 27.1, "lowest_plasma_frequency_eV": 1.54, "highest_plasma_frequency_eV": 1.69, "resistivity_times_mean_free_path_along_best_axis_1e-16_ohm_m2": 26.6, "resistivity_times_mean_free_path_along_worst_axis_1e-16_ohm_m2": 28.0, "spin_polarisation_of_current_percent": 100}, "ground_state": {"method": "r²SCAN+U", "program": "dft", "energy_above_hull_meV_per_atom": 0, "magnetic_order": "ferromagnetic"}, "notes_on_the_results": {"notes": ["The plasma frequency is 1.69 eV along b, 1.66 along a and 1.54 along c, with a root mean square of 1.63.", "The resistivity times λ is 26.6 × 10⁻¹⁶ Ω m² along c, 26.7 along b and 28.0 along a, with a harmonic mean of 27.1.", "The mean plasma frequency is 1.63 eV for the majority spin and 0.00 eV for the minority spin, which add in squares. In these sums the two spins have 1.13 and 0.00 states per eV and atom. With one relaxation time, the current's spin polarisation is 100%, in favour of the majority spin.", "r²SCAN+U puts europium's filled 4f states too high, so the real crystal may be a semiconductor, with no Fermi surface.", "The remaining notes are on the crystal's structure and ground state.", "Its cell's a ends 7% shorter than in the measured structure from which it began, which is beyond the usual error.", "Its Eu has a moment of about 6 μB, which marks it as trivalent, or nearly so. The real trivalent ion has no moment in its ground state, since its orbital moment, which is left out here, cancels its spin. r²SCAN+U also puts its one empty majority-spin 4f level at or just above the Fermi level, which closes any real gap or makes it far too narrow.", "r²SCAN puts europium's filled 4f states too high, which often closes a gap, and then makes its magnetic order unreliable. In that functional the crystal's electrons nearly fill whole bands, so the real one may well be a semiconductor."]}, "run_times": {"this_property": ["r²SCAN+U single point with band energies, 6 runs (20 atoms, 392 k-points, spin-polarised): from 44 s (bands at 72 k-points) to 86 s (bands at 320 k-points) on 16 vCPUs (AMD EPYC), summing to 6.5 min.", "BoltzTraP2, band interpolation and Boltzmann transport, 3 runs (20 atoms, 9 bands): from 4 s (72 irreducible k-points) to 5 s (415 irreducible k-points) on 4 vCPUs (AMD EPYC), summing to 14 s.", "Together these used 1.8 vCPU-hours."]}}